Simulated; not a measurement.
{"step": "CH3CN* → CH2CN* + H*", "face": "Cu(111)", "about": "Part of a network of reactions for the thermal atomic layer deposition of Cu on itself. The slab was cut from the crystal at rev-vdW-DF2's lattice (a = 3.608 Å), and is 6.2 Å thick, with its lowest 50% of atoms held. In rev-vdW-DF2's tests of this slab with Cl, CO and an adatom, a finer k-mesh than the energies' moved an energy of adsorption by up to 0.02 eV (1.4%), a wider cell (where the site was the same) by 0.03 eV (2.2%), and more held layers by 0.04 eV (3.0%), where the percentages are of those energies' mean size.", "method": "Plane-wave PAW DFT in our DFT code. rev-vdW-DF2 made the structures and vibrations, from starts that learned potentials proposed, and r²SCAN+rVV10, optB88-vdW and RPBE are single points on those structures. optB88-vdW is close kin to rev-vdW-DF2, so their agreement shows little, and RPBE has no dispersion, so it binds large fragments too weakly. A star marks what is adsorbed. Each fragment is alone in its cell on a clean face, where a film that grows is crowded and rough. Energies are electronic, with no zero-point energy unless they say so. The slab is Cu64, with its lowest 32 atoms held, in a cell of 0.90 nm² by 25 Å, with a dipole correction. Its k-mesh is 2×2 shifted for structures and 4×4 shifted for energies, which are extrapolated from a Gaussian smearing of 0.2 eV. Each energy had a search for lower electronic states. rev-vdW-DF2's also tested for a magnet, and the other methods have spin only where it found one. Wavenumbers are with the slab held still, so by the reduced mass the stretch of a bond to one of its atoms is too low, by up to about half where that atom is much the lighter. Reactants and products are each at their lowest found, and apart, from runs that aren't among those timed here. Free molecules and solids were relaxed in rev-vdW-DF2 too, in cells and meshes of their own, and each method has one cutoff for them and the slab. Atoms count as bonded within 1.22 times the sum of their covalent radii plus 0.1 Å, and hollows of different stacking aren't told apart.", "search": "The learned potential PET-MAD began 18 scans and 40 guesses with the bonds half made, and refined the lowest, which it also tried at 24 other places. Another learned potential climbed from 32 copies of the lowest tops. DFT tried 2 of the lowest paths, and a lower one may exist. Moves between sites and conformers are taken to be faster than the step. One calculator jumped between all these structures, which is the likely cause of any warning on its trajectory's energy.", "known_errors": ["Against 15 barriers of small molecules on Ru, Rh, Ir and NiAl, derived from measurements (three are those of functionals that match molecular beams, one of them RPBE), the mean absolute error was 0.41 eV (46% of the mean size) in rev-vdW-DF2, 0.50 (55%) in r²SCAN+rVV10, 0.35 (39%) in optB88-vdW and 0.16 (18%) in RPBE. On average rev-vdW-DF2 put the 7 from the gas 0.56 eV (77%) too low, the 5 splittings on the surface 0.29 eV (31%) too low and the 3 recombinations 0.28 eV (22%) too high. In rev-vdW-DF2, 29 differences between them of over 0.2 eV (0.87 on average) were 58% off, and 86% had the right sign. So rev-vdW-DF2 missed our pass mark (0.2 eV and 25%, with differences under 50% off and 85% right in sign). RPBE met it. Trends between faces are barely tested. No measured case had a halogen, a precursor or a large ligand, or was on Mo or a silicide.", "A random 162 steps were searched again on PET-MAD alone, about three times as hard and from another seed. In rev-vdW-DF2 its top was over 0.1 eV lower (about 14% of a typical barrier) in 24, and that much higher in 11. Only 10 of the lower ones were converged saddles that lead to the products, and those were at most 0.5 eV lower.", "As a test of the program alone, VASP made r²SCAN+rVV10 single points on the same structures for 1099 steps of smaller fragments without spin. Its barriers differed from our DFT code's by a mean 0.004 eV (0.6% of their mean size), and by at most 0.03."], "outcome": "The top is a saddle that was converged on DFT's forces, with a negative curvature along its mode. DFT relaxations from its two sides gave the structures before and after it. Those could stop at 0.05 eV/Å, so either may be a shelf and no true minimum.", "top_above_the_reactants_eV": {"rev-vdW-DF2": 1.3, "r²SCAN+rVV10": 1.24, "optB88-vdW": 1.34, "RPBE": 1.55, "range": "0.31 eV, 23% of their mean size (0.10 eV without RPBE)"}, "top_above_the_free_molecule_eV": {"rev-vdW-DF2": 0.83, "r²SCAN+rVV10": 0.59, "optB88-vdW": 0.84, "RPBE": 1.63, "range": "1.04 eV, 107% of their mean size (0.25 eV without RPBE)", "signs": "agree"}, "reaction_energy_eV": {"rev-vdW-DF2": 0.56, "r²SCAN+rVV10": 0.32, "optB88-vdW": 0.6, "RPBE": 0.88, "range": "0.56 eV, 95% of their mean size (0.28 eV without RPBE)", "signs": "agree"}, "rates": {"about": "By transition-state theory, at kT/h over the highest in free energy of the top and the two sides, with no tunnelling, diffusion or count of equivalent paths. Where two fragments meet, a constant is per site, and is to be multiplied by both coverages. The adsorbate's atoms vibrate harmonically on a rigid slab, with imaginary modes and those under 50 cm⁻¹ raised to that, which understates the entropy of what is loosely bound.", "°C": [200, 300, 400], "forward": {"rev-vdW-DF2_zero_point_change_to_the_top_eV": -0.24, "rev-vdW-DF2_prefactor_over_the_top_at_300_°C_per_s": "1.0e+12", "log10_rate_constant_per_s": {"rev-vdW-DF2": [0.6, 2.6, 4.1], "r²SCAN+rVV10": [1.2, 3.2, 4.5], "optB88-vdW": [0.2, 2.3, 3.8], "RPBE": [-2.1, 0.4, 2.2], "range": [3.3, 2.8, 2.3], "range_without_RPBE": [1.0, 0.9, 0.7]}}, "backward": {"rev-vdW-DF2_zero_point_change_to_the_top_eV": -0.09, "rev-vdW-DF2_prefactor_over_the_top_at_300_°C_per_s": "1.9e+13", "log10_rate_constant_per_s": {"rev-vdW-DF2": [6.2, 7.5, 8.5], "r²SCAN+rVV10": [4.3, 6.0, 7.1], "optB88-vdW": [6.3, 7.6, 8.5], "RPBE": [7.0, 8.2, 9.0], "range": [2.7, 2.2, 1.9], "range_without_RPBE": [2.0, 1.6, 1.4]}}, "from_the_gas": {"about": "Of an ideal gas that is trapped at every collision, and then either leaves or takes this step, on 15 sites a nm².", "collisions_per_site_and_s_at_10_Pa": [13000.0, 11000.0, 11000.0], "log10_chance_per_collision": {"rev-vdW-DF2": [-10.0, -8.6, -7.6], "r²SCAN+rVV10": [-7.5, -6.6, -5.9], "optB88-vdW": [-10.1, -8.7, -7.7], "RPBE": [-18.6, -15.7, -13.7], "range": [11.1, 9.1, 7.8], "range_without_RPBE": [2.6, 2.1, 1.8]}}}, "in_rev-vdW-DF2": {"apart": {"CH3CN*": "N to 1 Cu", "CH2CN*": "C to 1 Cu; N to 1 Cu", "H*": "H to 3 Cu"}, "along_the_path": {"before": {"eV_against_the_top_on_the_structures_mesh": -1.29, "parting_C1–H4_Å": 1.1, "bonded": "N to 1 Cu"}, "top": {"eV_against_the_top_on_the_structures_mesh": 0.0, "parting_C1–H4_Å": 1.9, "bonded": "H to 2 Cu; N to 1 Cu"}, "after": {"eV_against_the_top_on_the_structures_mesh": -0.49, "parting_C1–H4_Å": 4.24, "bonded": "H to 3 Cu; N to 2 Cu"}}, "at_the_top": {"bonds_to_the_slab_Å": {"H4–Cu(s)": [1.8, 1.81], "N6–Cu(s)": [1.97]}, "own_bonds_Å": {"C1–H2": 1.09, "C1–H3": 1.09, "C1–C5": 1.37, "C5–N6": 1.19}, "bader_charge_e": -0.47, "bader_charges_e": {"C1": -0.0, "H2": 0.08, "H3": 0.08, "H4": -0.14, "C5": 0.75, "N6": -1.24}, "work_function_eV": {"clean": 5.02, "with_it": 4.69}, "d_band_centre_of_the_bonded_atoms_when_clean_eV": -2.44, "largest_move_of_a_slab_atom_Å": 0.17, "wavenumbers_cm-1": "620i 51 78 108 175 266 367 413 509 619 733 838 992 1082 1378 2031 3055 3143", "structure_Å": "C1 0.00 0.00 2.89; H2 -0.70 0.74 3.29; H3 1.04 0.08 3.21; H4 0.17 0.71 1.14; C5 -0.48 -1.23 2.52; N6 -0.87 -2.23 2.02; Cu(s) 0.31 -0.64 -0.05; Cu(s) -1.00 1.53 0.04; Cu(s) -1.01 -2.89 0.17"}}, "notes": ["No barrier was sought between the gas and its adsorbed state."], "run_times": ["a search for a fragment's poses with the learned potential PET-MAD (70 atoms): 422 s on 16 vCPUs (AMD EPYC).", "a search for a step's saddles with the learned potential PET-MAD (70 atoms): 1,444 s on 16 vCPUs (AMD EPYC).", "rev-vdW-DF2 search for a saddle and its ends in our DFT code, with the learned potential PET-MAD choosing the steps, 2 runs (70 atoms): 574 to 1,473 s each on 16 vCPUs (AMD EPYC, Intel Xeon).", "rev-vdW-DF2 relaxation of a slab in our DFT code (64 atoms): 33 s on 16 vCPUs (AMD EPYC).", "rev-vdW-DF2 single point on a slab in our DFT code, with a search for lower electronic states, 3 runs (64 to 70 atoms): 22 to 354 s each on 16 vCPUs (AMD EPYC, Intel Xeon).", "r²SCAN+rVV10 single point on a slab in our DFT code, with a search for lower electronic states, 2 runs (64 to 70 atoms): 210 to 336 s each on 16 vCPUs (AMD EPYC).", "optB88-vdW single point on a slab in our DFT code, with a search for lower electronic states, 2 runs (64 to 70 atoms): 73 to 105 s each on 16 vCPUs (AMD EPYC, Intel Xeon).", "RPBE single point on a slab in our DFT code, with a search for lower electronic states, 2 runs (64 to 70 atoms): 50 to 64 s each on 16 vCPUs (AMD EPYC).", "searches for saddles and their ends with a learned potential, and not DFT (70 atoms): 16 s on one shared H100.", "rev-vdW-DF2 force constants of an adsorbate by finite differences in our DFT code (70 atoms): 646 s on 16 vCPUs (Intel Xeon)."]}